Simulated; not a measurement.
{"reaction": "Ti(OMe)3(OiPr) → Ti(OMe)3 + OiPr", "what": "Loss of OiPr from isopropoxotrimethoxotitanium as a radical, in the gas", "ligands": {"OMe": "methoxo", "OiPr": "isopropoxo"}, "about": "Each species is calculated as one uncharged molecule in vacuum, in its lowest form found, whatever its form in a real solid, liquid or vapour. Molecules are chosen to fill series, and some have never been made.", "series": ["Loss of OiPr from M(OMe)3(OiPr) as a radical, in the gas", "Loss of X from Ti(OMe)3X as a radical, in the gas", "Loss of OiPr from Ti(OiPr)Z3 as a radical, in the gas"], "method": {"program": "The DFT code, in Gaussian basis sets, with all electrons and scalar relativity (X2C).", "structures": "Shapes, conformers and spins were searched with the learned potential OrbMol-v2. The lowest few of each spin were then relaxed in PBE0-D3(BJ), which also gave the harmonic vibrations. That used x2c-TZVPPall on C and H, and the energies' basis on other atoms.", "energies": "Single points on those structures, each with a search for lower electronic states, in x2c-TZVPPall (quadruple zeta from K on) with added diffuse functions, and with no counterpoise correction. Open shells are unrestricted, and so is a singlet where that lowers it. Each species has the spin that is lowest in ωB97M-V, which is the main method. ωB97M(2) is a double hybrid. Its second-order term can fail badly for a partly filled d shell, above all in the first row.", "CCSD(T)": "On restricted Hartree–Fock orbitals, in x2c-TZVPPall, plus MP2's change on going to x2c-QZVPPall with added diffuse functions. Hf to Hg instead have cc-pwCVTZ-PP and cc-pwCVQZ-PP, with core potentials. The valence is correlated, with any shells just under it, and the rest is frozen. It isn't extrapolated to a complete basis.", "thermal_terms": "An ideal gas at 1 bar, of rigid rotors with PBE0-D3(BJ)'s unscaled harmonic vibrations. The entropy of modes under about 100 cm⁻¹ is damped by Grimme's formula. Only one conformer counts, so entropies and free energies of floppy molecules are rough. All the methods share these terms, and the spin–orbit shift.", "charges_and_bond_orders": "Intrinsic charges and spin populations come from the DFT code's own form of intrinsic atomic orbitals, and bond orders are Wiberg–Mayer indices in similar orbitals.", "spin_orbit_coupling": "Only degenerate radicals' first-order lowering is counted, from their PBE0 orbitals, or for a free atom from the DFT code's built-in PBE atom."}, "check_against_measurements": "This reaction counts as unchecked, as the check had too few cases like it. On 30 measured transition metals' bond enthalpies (nearly all to F, Cl or methyl, and none of them to Zr or Hf), ωB97M-V is off by a mean of 18 kJ/mol (4.8%), and passes the marks that were set beforehand.", "check_of_the_search": "Of 139 random reactions that were searched again, with 2.5 times the effort and other random starts, 0 of 263 species and 2 of 32 saddles came out over 4 kJ/mol lower. The largest fall in a barrier was 41 kJ/mol (13%). The reaction enthalpies moved by a mean of 0.1 kJ/mol (0.04%). That leaves out 1 whose repeat hadn't ended.", "doubts": ["Some of these results are doubtful; see the notes after them."], "products_less_reactants": {"enthalpy_at_298_K_kJ_per_mol": {"ωB97M-V": 382.2, "PBE0-D3(BJ)": 382.0, "r²SCAN-D4": 403.0, "ωB97M(2)": 402.3, "CCSD(T)": 410.1}, "agreement": "The 5 values agree on its sign. They span 28 kJ/mol, or 7% of ωB97M-V's.", "its_parts_kJ_per_mol": {"ωB97M-V electronic energy": 392.6, "spin–orbit shift": 0.0, "PBE0-D3(BJ) zero-point energy": -11.4, "heating to 298 K": 1.0}, "PBE0-D3(BJ)_entropy_at_298_K_J_per_mol_K": 188, "ωB97M-V_Gibbs_energy_at_1_bar_kJ_per_mol": {"298 K": 326, "500 K": 285, "700 K": 244}, "D3(BJ)_dispersion's_part_of_PBE0's_value_kJ_per_mol": 18.0}, "the_broken_bond_in_PBE0-D3(BJ)": {"ligand": "OiPr", "distances_Å": {"Ti–O": 1.792}, "bond_order": 0.97, "relaxed_force_constant_N_per_m": 350, "ligand's_intrinsic_charge_e": -0.37, "ligand's_Bader_charge_e": -0.57, "electronic_energy_to_part_the_unrelaxed_fragments_kJ_per_mol": 454, "their_relaxation_afterwards_kJ_per_mol": {"the rest": -57, "the ligand": -5}}, "ceilings_on_the_rate": {"method": "A rough ceiling, as no path was searched: the equilibrium constant, times the rate at which the two products would rejoin if every collision of hard spheres 5 Å across did so, and at most kT/h. A barrier to rejoining, a change of spin or the need to line up makes the real rate lower, perhaps by powers of ten. It's the forward rate alone, in the high-pressure limit, so a small molecule at a reactor's pressure can be far slower, and a surface far faster. The rates aren't checked against measurements, and an error of 10 kJ/mol changes one 8-fold at 300 °C. The methods share their entropies, whose error can be tenfold too, and isn't in the spread.", "200 °C": {"log10_of_the_rate_per_s": {"ωB97M-V": -22.3, "PBE0-D3(BJ)": -22.3, "r²SCAN-D4": -24.6, "ωB97M(2)": -24.5, "CCSD(T)": -25.4}, "spread_across_methods_in_powers_of_ten": 3.1, "in_ωB97M-V": {"set_by": "the products' parting", "ΔH_kJ_per_mol": 381, "log10_of_the_prefactor_of_exp(−ΔH/RT)_per_s": 19.7}}, "300 °C": {"log10_of_the_rate_per_s": {"ωB97M-V": -14.9, "PBE0-D3(BJ)": -14.8, "r²SCAN-D4": -16.8, "ωB97M(2)": -16.7, "CCSD(T)": -17.4}, "spread_across_methods_in_powers_of_ten": 2.6, "in_ωB97M-V": {"set_by": "the products' parting", "ΔH_kJ_per_mol": 380, "log10_of_the_prefactor_of_exp(−ΔH/RT)_per_s": 19.7}}, "400 °C": {"log10_of_the_rate_per_s": {"ωB97M-V": -9.6, "PBE0-D3(BJ)": -9.6, "r²SCAN-D4": -11.3, "ωB97M(2)": -11.2, "CCSD(T)": -11.8}, "spread_across_methods_in_powers_of_ten": 2.2, "in_ωB97M-V": {"set_by": "the products' parting", "ΔH_kJ_per_mol": 378, "log10_of_the_prefactor_of_exp(−ΔH/RT)_per_s": 19.7}}}, "species": [{"species": "Ti(OMe)3(OiPr)", "name": "isopropoxotrimethoxotitanium", "formula": "C6H16O4Ti", "spin": "singlet", "starts_relaxed": {"by the learned potential": 40, "by DFT, until clearly higher": 3}, "in_PBE0-D3(BJ)": {"bonds_to_the_centre": [{"ligand": "OMe", "count": 3, "distances_Å": {"Ti–O": 1.795}, "bond_order": 0.95, "relaxed_force_constant_N_per_m": 335, "ligand's_intrinsic_charge_e": -0.38}, {"ligand": "OiPr", "count": 1, "distances_Å": {"Ti–O": 1.792}, "bond_order": 0.97, "relaxed_force_constant_N_per_m": 350, "ligand's_intrinsic_charge_e": -0.37}], "angles_degrees": {"O–Ti–O": [109, 110]}, "centre's_charge_e": {"intrinsic": 1.5, "Bader": 2.32}, "dipole_moment_D": 0.32, "highest_filled_level_eV": -7.59, "orbital_gap_eV": 7.05, "zero_point_energy_kJ_per_mol": 585.3, "entropy_at_298_K_J_per_mol_K": 580, "strongest_harmonic_infrared_bands_[cm⁻¹,km/mol]": [[645, 373], [1166, 280], [1170, 428], [1191, 928], [3004, 312]], "atoms_Å": "Ti 0.000 0.000 0.000; C 2.939 0.349 -0.631; O 1.778 -0.217 -0.115; H 3.585 -0.431 -1.045; H 3.495 0.869 0.157; H 2.715 1.071 -1.424; C -1.313 1.203 -2.468; O -0.559 1.094 -1.304; H -0.680 1.525 -3.300; H -2.107 1.945 -2.336; H -1.775 0.246 -2.737; C -1.697 -2.480 0.443; O -0.797 -1.597 -0.145; H -2.184 -2.032 1.316; H -2.473 -2.763 -0.276; H -1.180 -3.390 0.764; C 1.313 1.675 2.935; C 0.026 0.873 2.913; C 0.186 -0.480 3.579; O -0.419 0.711 1.590; H 2.105 1.126 2.421; H 1.174 2.634 2.434; H 1.633 1.864 3.962; H -0.753 1.439 3.441; H -0.749 -1.041 3.536; H 0.472 -0.366 4.627; H 0.962 -1.059 3.072"}}, {"species": "Ti(OMe)3", "name": "trimethoxotitanium", "formula": "C3H9O3Ti", "spin": "doublet", "⟨S²⟩_in_ωB97M-V": 0.752, "starts_relaxed": {"by the learned potential": 32, "by DFT, until clearly higher": 1}, "in_PBE0-D3(BJ)": {"bonds_to_the_centre": [{"ligand": "OMe", "count": 3, "distances_Å": {"Ti–O": 1.791}, "bond_order": 0.95, "relaxed_force_constant_N_per_m": 405, "ligand's_intrinsic_charge_e": -0.42}], "angles_degrees": {"O–Ti–O": [120]}, "centre's_charge_e": {"intrinsic": 1.25, "Bader": 1.92}, "centre's_intrinsic_spin_population": 1.07, "dipole_moment_D": 0.03, "highest_filled_level_eV": -5.28, "orbital_gap_eV": 4.35, "zero_point_energy_kJ_per_mol": 325.9, "entropy_at_298_K_J_per_mol_K": 468, "strongest_harmonic_infrared_bands_[cm⁻¹,km/mol]": [[206, 29], [620, 308], [1226, 1595], [3004, 346], [3072, 224]], "atoms_Å": "Ti 0.000 0.000 0.000; C -2.949 -1.004 0.613; O -1.660 -0.564 0.366; H -2.949 -1.786 1.380; H -3.402 -1.415 -0.295; H -3.578 -0.181 0.968; C 1.342 -0.716 -2.787; O 0.753 -0.405 -1.573; H 0.824 -1.552 -3.268; H 2.392 -0.996 -2.649; H 1.306 0.144 -3.464; C 1.593 1.722 2.140; O 0.903 0.973 1.202; H 1.479 2.792 1.937; H 2.661 1.483 2.119; H 1.217 1.525 3.150"}}, {"species": "OiPr", "name": "isopropoxyl radical", "formula": "C3H7O", "smiles": "CC(C)[O]", "spin": "doublet", "⟨S²⟩_in_ωB97M-V": 0.754}], "notes_on_the_results": {"doubts": ["ωB97M-V's reaction energy is 28 kJ/mol below CCSD(T)'s 420 (both electronic), so the main value is unsure."]}, "run_times": ["search over shapes, conformers and spins, with the learned potential OrbMol-v2, 3 runs (11 to 27 atoms): 14 to 280 s each on 4 vCPUs (AMD EPYC).", "PBE0-D3(BJ) relaxations and vibrations, in the DFT code (27 atoms): 482 s on 16 vCPUs (AMD EPYC).", "single points in four functionals, with PBE0's charges and bond orders, in the DFT code (27 atoms): 164 s on 16 vCPUs (AMD EPYC).", "PBE0-D3(BJ) relaxations and vibrations, in the DFT code (16 atoms): 177 s on 8 vCPUs (AMD EPYC).", "single points in four functionals, with PBE0's charges and bond orders, in the DFT code (16 atoms): 165 s on 8 vCPUs (AMD EPYC).", "PBE0-D3(BJ) relaxations and vibrations, in the DFT code (11 atoms): 35 s on 4 vCPUs (AMD EPYC).", "single points in four functionals, with PBE0's charges and bond orders, in the DFT code (11 atoms): 49 s on 4 vCPUs (AMD EPYC).", "CCSD(T) in a triple-zeta basis, and MP2 in a quadruple-zeta one, in the DFT code (27 atoms): 44 s on one H200.", "CCSD(T) in a triple-zeta basis, and MP2 in a quadruple-zeta one, in the DFT code, in which at least one calculation stopped for want of memory (16 atoms): 215 s on 16 vCPUs (AMD EPYC).", "CCSD(T) in a triple-zeta basis, and MP2 in a quadruple-zeta one, in the DFT code (16 atoms): 926 s on 32 vCPUs (AMD EPYC).", "CCSD(T) in a triple-zeta basis, and MP2 in a quadruple-zeta one, in the DFT code (11 atoms): 95 s on 8 vCPUs (AMD EPYC).", "PBE0-D3(BJ) single points of the two unrelaxed fragments, in the DFT code (16 atoms): 18 s on 8 vCPUs (AMD EPYC)."]}